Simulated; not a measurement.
{"formula": "As2Te3", "space_group": "C2/m", "property": "surface energy and band edges", "of": {"face": "(1 0 0)", "termination": "Te, with As at 1.21 Å beneath it as cut"}, "method": {"name": "r²SCAN+rVV10 on a slab, with HSE06 for the band edges that are marked so", "program": "dft", "known_error": "In our tests on ten faces, ionisation energies were on average 0.4 eV off in HSE06 and 0.8 in r²SCAN, and up to 1.1 and 1.7 too low (MgO), and seven faces' affinities 0.3 and 0.4 eV off on average, and up to 0.9 and 1.2; the surface energy is untested."}, "notes": ["Layers, chains or molecules can stay where the learned potential left them, with forces under the limit, so the outer atoms' moves are unsure.", "The cut breaks no bond between nearest neighbours.", "The slab is bare and stoichiometric. A learned potential (PET-OMat) chose its cut and starting positions, from which r²SCAN+rVV10 relaxed it, with its middle held. A reconstruction may have been missed.", "The remaining notes are on the crystal's structure and ground state.", "Without spin–orbit coupling, a narrow gap in r²SCAN+rVV10 of a compound of Sb, Te, Hg or Tl can be too wide as well as too narrow.", "With spin–orbit coupling a gap in r²SCAN+rVV10 is usually too narrow, so it needn't be nearer the real one than the gap without."], "structure": {"cell": {"a": 14.626, "b": 4.022, "c": 9.992, "beta": 94.76}, "sites": [["As", "4i", 0.1181, 0, 0.4388], ["As", "4i", 0.2951, 0, 0.8587], ["Te", "4i", 0.1284, 0, 0.9681], ["Te", "4i", 0.2787, 0, 0.336], ["Te", "4i", 0.4649, 0, 0.7119]], "relaxed_in": "r²SCAN+rVV10", "starting_structure": "a measured one from the Crystallography Open Database", "slab": {"atoms": 30, "thickness_A": 21.9, "surface_cell": {"a": 4.02, "b": 9.99, "gamma": 90.0}}}, "values": {"surface_energy_J_per_m2": 0.21, "ionisation_energy_eV": 4.83, "electron_affinity_eV": 4.3, "ionisation_energy_hse06_eV": 4.95, "electron_affinity_hse06_eV": 4.19, "gap_at_face_eV": 0.53, "tensile_surface_stress_averaged_over_directions_N_per_m": 0.0, "outer_atoms_move_out_from_slab_middle_A": {"Te": -0.03}}, "ground_state": {"method": "r²SCAN+rVV10", "program": "dft", "energy_above_hull_meV_per_atom": 0, "magnetic_order": "none"}, "notes_on_the_results": {"notes": ["The values leave out spin–orbit coupling, which takes the crystal's gap from 0.53 to 0.39 eV, and can move both band edges."]}, "run_times": {"this_property": ["The learned potential PET-OMat, first guess at the structure, which DFT may not use (10 atoms): 13 s on 4 vCPUs (Intel Xeon).", "The learned potential PET-OMat, screening and relaxations of candidate slabs, 3 runs (at most 128 atoms): from 23 s (1 face) to 4.3 min (16 faces) on 16 vCPUs, summing to 5.7 min.", "r²SCAN+rVV10 relaxation in a fixed cell, 6 runs (cell with vacuum): from 70 s (20 atoms, 18 k-points, 5 steps) to 8.8 min (30 atoms, 12 k-points, 6 steps) on 16 vCPUs, summing to 20 min.", "r²SCAN+rVV10 single point, 8 runs (cell with vacuum): from 16 s (20 atoms, 21 k-points) to 1.7 min (40 atoms, 21 k-points) on 16 vCPUs, summing to 6.5 min.", "r²SCAN+rVV10 single point, 4 runs: from 19 s (10 atoms, 112 k-points) to 33 s (20 atoms, 8 k-points, cell with vacuum) on 4 vCPUs (AMD EPYC), summing to 97 s.", "r²SCAN+rVV10 single point with band energies, 3 runs (cell with vacuum): from 58 s (30 atoms, 21 k-points, bands at 21 k-points) to 2.8 min (30 atoms, 28 k-points, bands at 35 k-points) on 16 vCPUs (AMD EPYC), summing to 6.0 min.", "r²SCAN+rVV10 single point with band energies, 2 runs (10 atoms, bands at 1 k-point): 16 s (60 k-points) and 17 s (81 k-points) on 4 vCPUs (AMD EPYC).", "HSE06 single point with band energies (10 atoms, 60 k-points, bands at 10 k-points): 2.9 min on 16 vCPUs (AMD EPYC).", "HSE06 single point, 3 runs (cell with vacuum): from 4.8 min (20 atoms, 8 k-points) to 23 min (30 atoms, 8 k-points) on 16 vCPUs, summing to 34 min.", "Together these used 20 vCPU-hours.", "These runs were for 3 cuts of its faces together."]}}